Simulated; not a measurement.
{"formula": "Ba4SrNb3O12", "space_group": "Im-3m", "property": "magnetic ordering temperature, exchange couplings and magnons", "method": {"name": "r²SCAN linear response, with a classical Monte Carlo", "program": "The DFT code and UppASD 6.0.2"}, "notes": ["These values belong to the calculated collinear order, which may well not be the real one, and another order would have others.", "The spins are turned slightly, with all the electrons free to relax, and the energy is mapped on E = −Σ J e·e over pairs of unit vectors, so a positive J favours parallel spins.", "The Curie–Weiss temperature is much rougher than an ordering temperature, and can have the wrong sign where couplings compete.", "A coupling's neighbours are the number of such pairs that an atom of its first site has, on average.", "The remaining notes are on the crystal's structure and ground state.", "Without a U, r²SCAN can turn an insulating oxide or halide with moments into a metal.", "r²SCAN can give a metal moments that are too large, or that the real one lacks, and can choose the wrong order."], "caution": "Some of these results are doubtful; see the notes after them.", "values": {"curie_temperature_K": 52, "mean_field_temperature_K": 100, "curie_weiss_temperature_K": 100, "model_keeps_the_order": true, "magnon_bandwidth_meV": 304, "mean_spins_with_what_they_induce_μB": {"Nb": 0.31}, "chief_couplings": [{"pair": "Nb–Nb", "distance_Å": 4.22, "neighbours": 4, "J_meV": 6.57}, {"pair": "Nb–Nb", "distance_Å": 5.96, "neighbours": 8, "J_meV": -0.28}, {"pair": "Nb–Nb", "distance_Å": 7.3, "neighbours": 8, "J_meV": -0.22}, {"pair": "Nb–Nb", "distance_Å": 8.43, "neighbours": 4, "J_meV": 1.97}, {"pair": "Nb–Nb", "distance_Å": 8.43, "neighbours": 2, "J_meV": 0.07}, {"pair": "Nb–Nb", "distance_Å": 11.93, "neighbours": 4, "J_meV": -0.62}, {"pair": "Nb–Nb", "distance_Å": 11.93, "neighbours": 8, "J_meV": -0.01}, {"pair": "Nb–Nb", "distance_Å": 12.65, "neighbours": 4, "J_meV": -0.37}, {"pair": "Nb–Nb", "distance_Å": 12.65, "neighbours": 16, "J_meV": 0.0}]}, "structure": {"cell": {"a": 8.433}, "sites": [["Ba", "8c", 0.25, 0.25, 0.25], ["Sr", "2a", 0, 0, 0], ["Nb", "6b", 0, 0.5, 0.5], ["O", "12d", 0.25, 0, 0.5], ["O", "12e", 0.2742, 0, 0]], "relaxed_in": "r²SCAN", "starting_structure": "a calculated one from the Alexandria database"}, "ground_state": {"method": "r²SCAN", "program": "dft", "energy_above_hull_meV_per_atom": 66, "magnetic_order": "ferromagnetic"}, "notes_on_the_results": {"notes": ["No d or f shell in it has a moment of over 0.25 μB, so the model takes the atoms with the largest moments for its spins. Such moments needn't act as rigid spins, so its temperatures may be far off.", "An oxide or a halide without a gap is often a false metal, whose couplings can be far from the real crystal's.", "In this calculation it is a metal.", "All of one atom's couplings add up to: Nb +25.8 meV. The model fades them out between 12 and 24 Å, and each sum is of the faded ones, though the chief couplings are given whole.", "In the model this order is stable against every small turn, so no spiral, canting or other order lies lower.", "Moments this small change their size as they turn, which the model leaves out, so the temperatures may be wrong by a factor of two or more.", "The magnons are from linear spin-wave theory without anisotropy, and the stiffness D of ħω = Dq² is 86 meV Å². That is an exchange stiffness A of 0.11 pJ/m. But the long waves depend too much on distant couplings for that to be given as a value. The higher magnons would be broadened by the electrons' spin flips. The model holds these small moments at a fixed size, so its magnons may be far off.", "The response is on a k-mesh of 343 points, with a smearing of 0.1 eV.", "A metal's distant couplings converge slowly. In our test on 142 metals of up to 16 atoms, by the force theorem, a k-mesh 1.5 times as fine, with the couplings faded out by 36 Å, changed the mean-field temperature by a median 1%. It changed those stiffnesses and magnon speeds that we would give as values by a median 3%, and one in ten by over 14%, and it reversed the order's stability against small turns in 9 of the metals.", "The remaining notes are on the crystal's structure and ground state.", "The ground state's Fermi level lies about 0.4 eV above a gap of about 2.9 eV, with 1 electron between them for every 20 atoms. A functional without exact exchange, or a high symmetry, can spread out a carrier that the real crystal traps."]}, "run_times": {"this_property": ["r²SCAN single point (20 atoms, 4×4×4 k-mesh, spin-polarised, light settings): 16 s on 4 vCPUs (Intel Xeon).", "r²SCAN single point with exchange couplings (20 atoms, 7×7×7 k-mesh, spin-polarised): 12 min on 8 vCPUs (Intel Xeon).", "UppASD, classical Heisenberg Monte Carlo temperature scan with the model's ground state and spin waves (3 spins and 840 couplings per cell, supercells of some thousands of spins): 4.2 min on 2 vCPUs (AMD EPYC).", "Together these used 1.7 vCPU-hours."]}}